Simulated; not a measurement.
{"formula": "FeAuO4", "space_group": "I4_1md", "property": "magnetocrystalline anisotropy and orbital moments", "method": {"name": "r²SCAN with spin–orbit coupling, in the projected form, by second variation, without the spins' canting", "program": "dft", "known_error": "On insulators with first-row d³ or high-spin d⁵ ions in our tests, it missed the measured anisotropy by up to 0.35 meV per magnetic atom. On eight of those in the DFT code, second variation missed by up to 0.13 meV, which was half of that crystal's measured value, and gave the wrong sign for one with a tiny anisotropy. r²SCAN has no unique form for spins that can tilt. On 60 random magnets with small cells, in the DFT code but with older PAW data and coarser k-meshes, the spin–orbit part in its multicollinear form, which we trust less, differed from the projected form's by a median of 21%, and had the other sign for 6."}, "notes": ["With so heavy an element, second variation can be a third off a self-consistent result.", "None of the insulators with first-row d³ or high-spin d⁵ ions that we set against measurement had a measured anisotropy over 0.3 meV per magnetic atom. Where the calculated one was larger, PBE and r²SCAN have differed by as much as a factor of two or three.", "The anisotropy is for 0 K, and includes the dipolar energy. We haven't tested the orbital moments against measurements.", "An element's sites are numbered as they come in the structure.", "The remaining notes are on the crystal's structure and ground state.", "In our tests on oxides, the gap in r²SCAN with a U missed measured ones by 0.5 eV on average, and was about as often too wide as too narrow.", "r²SCAN+U can choose the wrong magnetic order, or give one to a crystal that really has none."], "structure": {"cell": {"a": 6.439, "c": 6.305}, "sites": [["Fe", "4a", 0, 0, 0], ["Au", "4a", 0, 0, 0.4829], ["O", "8b", 0, 0.1903, 0.7416], ["O", "8b", 0, 0.1949, 0.2386]], "relaxed_in": "r²SCAN+U (U = 2.5 eV on Fe)", "starting_structure": "a calculated one from the Alexandria database"}, "values": {"anisotropy_constant_MJ_per_m3": 1.6, "anisotropy_energy_meV_per_magnetic_atom": 0.65, "easy_axis": "c", "direction_is_clear_of_the_known_error": true, "orbital_moments_μB": {"spins along c": {"Fe": 0.019, "Au": 0.02}, "spins along [1 −1 0]": {"Fe": 0.019, "Au": 0.014}}}, "ground_state": {"method": "r²SCAN+U", "program": "dft", "energy_above_hull_meV_per_atom": 135, "magnetic_order": "antiferromagnetic"}, "notes_on_the_results": {"notes": ["In the calculated order, spins are opposed in all of the Fe–Fe pairs at 3.58 Å. The real crystal's pattern can be another.", "Spin–orbit coupling is added to the collinear state by second variation. In r²SCAN the spin moments within atomic spheres are Fe ±3.67, Au ±0.03, O2 ±0.08 μB. This calculation leaves out the U, so its moments and gap differ from the ground state's. Without spin–orbit coupling, and on a rough k-mesh, the gap is about 0.3 eV.", "The easiest direction is c. Spins along [1 −1 0] cost 0.65 meV per magnetic atom more, and along [110], the hardest, 0.65. The barrier between the first two is K = 1.60 MJ/m³, to within about 0.04 from the k-points and their smearing.", "In meV per magnetic atom, the energy along [1 −1 0] less that along c is made of +0.62 from spin–orbit coupling in second variation and +0.03 from the dipolar fields between the atoms (without a sample's shape). Half the change in each element's spin–orbit energy is Fe +0.31, Au +0.26, O +0.00. That splits what two elements cause together equally between them, and would add up to the first part if second order were exact.", "Orbital moments are means over a site's atoms, projected on orthogonalised (Löwdin) atomic orbitals, in second variation, and positive where parallel to the atom's spin.", "The dipolar part is summed over the spin density of the run without spin–orbit coupling. It leaves out each atom's field on itself, taking an atom to be all the points that lie nearest to it. With touching spheres as the atoms, it would be +0.02 meV per magnetic atom, in place of +0.03.", "In its projected form, r²SCAN sees the spin density only along the direction that is being tested, so a tilt of the spins away from that direction has no exchange field. Symmetry lets the spins cant when they lie along some of these directions. The projected form leaves out the energy of that canting, which can exceed the whole anisotropy, and reverse its sign. Second variation in the multicollinear form, which includes canting but can also give an ion a false anisotropy, above all one of spin ½, would make the whole energy along [1 −1 0] less that along c +0.92 meV per magnetic atom, in place of +0.65.", "The finest k-mesh has 3,375 points, with a smearing of 0.05 eV. The directions are compared by their free energies at that smearing. The PAW data and the cutoff, of 594 eV, are the defaults of the DFT code.", "The remaining notes are on the crystal's structure and ground state.", "The crystal's relaxation began in space group Fdd2 with 12 atoms in the primitive cell, and ended within 0.03 Å of the higher symmetry of space group I4_1md."]}, "run_times": {"this_property": ["r²SCAN single point (12 atoms, 5×5×5 k-mesh, spin-polarised): 26 s on 4 vCPUs (Intel Xeon).", "NumPy and SciPy, dipolar sum over the spin density: 6 s on 4 vCPUs (Intel Xeon).", "r²SCAN single point with force-theorem magnetic anisotropy, continued from the converged state, 3 runs (12 atoms, 5×5×5 k-mesh, spin-polarised): from 3.6 min (10×10×10 k-mesh for the non-self-consistent bands) to 7.6 min (15×15×15 k-mesh for the non-self-consistent bands) on 4 vCPUs (Intel Xeon), summing to 15 min.", "Together these used 63 vCPU-minutes."]}}